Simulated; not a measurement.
{"formula": "BiCuSCl2", "space_group": "Cmcm", "property": "point defect", "of": {"defect": "S vacancy"}, "method": {"name": "r²SCAN supercell at one k-point, searched from several starting structures in PBEsol, corrected for its size, and set against HSE06's band edges", "program": "VASP 6.6.1, with our DFT code for the band edges and the permittivity, and pydefect 0.10.1 for the correction", "known_error": "Seven anion vacancies' levels were 0.6 eV from measured ones on average; formation energies were 0.5 eV off for Schottky and Frenkel pairs, nearly all in halides, and a like calculation of neutral oxygen vacancies was 0.8 eV off."}, "notes": ["The band edges are HSE06's, by our DFT code, 1.6 eV apart. Aligned by the mean electrostatic potential, HSE06's valence-band top lies 0.82 eV below r²SCAN's, and its conduction-band bottom 0.06 eV above r²SCAN's, whose gap is 0.75 eV with the supercell's settings. These values leave out spin–orbit coupling, which narrows the ground state's gap by 0.32 eV. Unless it is said below, a deep level stays put while those edges move, so its depth changes by that edge's shift.", "The remaining notes are on the crystal's structure and ground state.", "r²SCAN binds monovalent Cu in halides too weakly against divalent Cu and the metal, by 0.3 to 0.5 eV for each Cu atom in our tests against measurement. So it makes the real CuCl, CuBr and CuI unstable, and halides with less Cu too stable.", "The ground state's two gaps alone don't show whether spin–orbit coupling has inverted the bands.", "r²SCAN puts Cu's and Ag's filled d levels too high, so such a compound's gap is typically 1 to 2 eV too narrow, and can close.", "With spin–orbit coupling a gap in r²SCAN is usually too narrow, unless the bands are inverted, so it needn't be nearer the real one than the gap without."], "caution": "Some of these results are doubtful; see the notes after them.", "structure": {"cell": {"a": 4.04, "b": 12.805, "c": 8.482}, "sites": [["Bi", "4c", 0, 0.2971, 0.25], ["Cu", "4a", 0, 0, 0], ["S", "4c", 0, 0.9365, 0.25], ["Cl", "8f", 0, 0.3527, 0.5623]], "relaxed_in": "r²SCAN", "starting_structure": "a measured one from the Crystallography Open Database"}, "values": {"stable_charges": null, "transition_levels": null, "formation_energy_with_fermi_level_at_valence_band_top_eV": null, "formation_energy_with_fermi_level_in_mid_gap_eV": null}, "ground_state": {"method": "r²SCAN", "program": "our DFT code", "energy_above_hull_meV_per_atom": 31, "magnetic_order": "none"}, "notes_on_the_results": {"notes": ["By its imaginary polar vibration the perfect crystal would distort at 0 K, and these numbers are for the undistorted form.", "Charges from +2 to −4 were calculated, in a supercell of 50 atoms whose images lie 10.8 Å apart. There, at one mean-value k-point, away from Γ, VASP relaxed 24 defect structures with PBEsol, and then, with r²SCAN, the best at each charge that the defect held. A relaxation stops, often at its first step in the second functional, once it is predicted to gain under 4 meV more in the first or 8 meV in the second, and that gain is counted. One that runs out of steps may have up to 50 meV left. The size correction (after Kumagai and Oba) uses a static permittivity taken as 44 to 169 by axis. In our DFT code's perturbation theory with r²SCAN a polar vibration is imaginary, at 44i cm⁻¹, so the crystal has no static permittivity of its own, and that vibration is taken as real and very soft.", "The defect's levels aren't settled, since at a charge of +2 the whole cell rearranged. Started from the same rearrangement, the perfect supercell falls by 0.14 eV in PBEsol, so at the search's rough settings the crystal itself isn't stable.", "The study goes on without counting those runs of the defect, so none of the numbers below is settled. That leaves no calculated state at a charge of +2, though one there may be stable. It may lie far lower, so any formation energy below may be far too high, and any charge beyond those that were calculated is a guess. Started from the distortion around one of the defect's states, the perfect supercell falls by 0.16 eV in PBEsol, and each state's energy may hold a gain of that kind. As the Fermi level rises through the gap, the defect's charge goes from 0 to −3. (0/−3) lies 1.28 eV above the valence-band top and 0.35 eV below the conduction-band bottom. It takes more than one electron at once (negative U), and there the charge −1 lies 0.31 eV higher and −2 lies 0.03 eV higher.", "At a charge of 0, one Cu atom nearby moves 1.3 Å away from the site, and then has 1 S at 2.15 Å and 2 Cl at 2.24 Å, while one other Cu atom moves 1.3 Å away from the site. At a charge of −3, with one unpaired electron and 67% of the atoms' spin on one Bi, one Bi atom nearby moves 2.9 Å, into the empty site, and then has 2 Cu at 2.60 Å and 1 Bi at 2.95 Å.", "Formation energy, not settled: 1.25 eV with the Fermi level in mid-gap (1.25 eV at the valence-band top and 0.20 eV at the conduction-band bottom), under the conditions of growth that favour the defect most, with a chemical potential, counted from the element at 0 K, of −0.67 eV for S, in equilibrium with elemental Cu and solid Cu₃S₂ (structure by analogy). These energies put the crystal 31 meV per atom above its competing phases of other formulas, so it is taken as level with them, which narrows the chemical potentials' range or fixes them.", "At a charge of −3 the defect can capture a hole from the valence-band top, which frees 1.25 eV. Its luminescence isn't settled, since its levels aren't, so these numbers are only for information. The atoms then move, by 7.4 amu^½ Å in mass-weighted distance, and give 0.39 eV to phonons, so the emission peaks at 0.85 eV. Of that relaxation, 0.27 eV is the correction for the cell's size, mostly for the ions' polarisation beyond it. The motion and its forces are only those within the cell. By the forces that set off that motion, the phonons' mean energy is 18 meV, and so the Huang–Rhys factor is 21. That makes the band 0.20 eV wide at half its height in the cold, and 0.34 eV at 300 K. The two states' parabolas cross 0.46 eV up, which is the classical barrier to capture without light. Any error in HSE06's gap passes into these energies. This capture is at the level (−2/−3), 1.25 eV above the valence-band top and 0.38 eV below the conduction-band bottom. That isn't among the levels above, since the state at a charge of −2 misses being stable by 0.03 eV where it comes nearest. In that state, one Bi atom nearby moves 3.1 Å, into the empty site, and then has 2 Cu at 2.58 to 2.63 Å, 1 Cl at 2.92 Å and 1 Bi at 3.03 Å.", "At a charge of +2, 0 and −1 at least one starting structure didn't settle, or rearranged the whole cell, and is left out. At a charge of −3 the defect has more electrons than its kind usually holds. The extra electrons may be trapped on the host's atoms beside it, and no run shows whether they would be lower if trapped far away.", "These further numbers aren't settled. A state at a charge of +2 isn't counted, since the whole cell rearranged. If it is counted, then by r²SCAN's own states, at +2, 0, −1, −2, −3 and −4, (+2/0) lies 0.68 eV below the conduction-band bottom. A rearranged cell's energy may include the 0.14 eV that the perfect supercell gains too. The formation energy in mid-gap is then 0.99 eV, under the conditions of growth that favour the defect most.", "At a charge of −3 it has in effect become Bi on S's site beside a vacancy of Bi. No barrier to that change was calculated, so a plain vacancy may persist, with other levels. Only the nearest neighbours are listed, so longer bonds may be left out."]}, "run_times": {"this_property": ["Our DFT code, r²SCAN single point (10 atoms, 162 k-points): 26 s on 4 vCPUs (AMD EPYC).", "Our DFT code, HSE06 single point with band energies (10 atoms, 96 k-points, bands at 1 k-point): 1.9 min on 16 vCPUs (Intel Xeon).", "Our DFT code, r²SCAN single point with band energies (10 atoms, 96 k-points, bands at 4 k-points): 13 s on 4 vCPUs (Intel Xeon).", "Our DFT code, r²SCAN DFPT Γ-point phonons, permittivity and Born charges with their ground state (10 atoms, 162 k-points, further k-points of its own for the field's response): 4.1 min on 4 vCPUs (AMD EPYC).", "pydefect, finite-size charge corrections, 27 runs: 1 to 3 s each on 4 vCPUs, summing to 58 s.", "Its runs, timed or not, include those on the perfect crystal, and any on an element, but not those behind its hull of competing phases."]}}